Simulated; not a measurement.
{"formula": "Zr2Mn3Fe", "space_group": "Ama2", "property": "magnetic ground state among collinear orders", "method": {"name": "r²SCAN", "program": "dft", "known_error": "On metals of V to Ni other than oxides and halides in our tests, it told rightly whether a magnet has a net moment or is an antiferromagnet in 82 of 96, made strong magnets' net moments 14% too large on average, and gave moments to 13 of 22 that have no magnetic order. Its competing phases and elements may have used any of our builds. Put on one zero, their energies agreed within 0.13 meV per atom in nine of ten, but about one magnetic run in fifty ended in another state."}, "notes": ["The moments are spins alone, and a site's is that within a sphere whose radius is about 0.4 of its atom's shortest bond.", "A label such as Mn3 counts that element's sites, in the structure's order.", "r²SCAN puts the magnetic metals Cr, Fe and Co too low in energy beside many of their compounds, so one that has been made can seem unstable, most of all where that element is among its competing phases.", "Plain r²SCAN's moments in the antiferromagnetic metals that we tested were about right where the measured ones are large, but 1 to 2 μB too high where those are about 2 μB or less. Plain r²SCAN also gives moments, small or large, to many metals that have no magnetic order.", "r²SCAN's large moments on Mn made several metals' volumes over 5% too large in our tests."], "caution": "Some of these results are doubtful; see the notes after them.", "structure": {"cell": {"a": 8.479, "b": 8.976, "c": 5.057}, "sites": [["Zr", "8c", 0.0617, 0.1693, 0], ["Mn", "4b", 0.25, 0.1681, 0.4876], ["Mn", "4b", 0.25, 0.4171, 0.7046], ["Mn", "4b", 0.25, 0.421, 0.212], ["Fe", "4a", 0, 0, 0.4728]], "relaxed_in": "r²SCAN", "starting_structure": "a calculated one from the Alexandria database"}, "values": {"magnetic_order": "antiferromagnetic", "kind_of_order_is_decided_in_this_method": true, "net_moment_μB_per_formula_unit": 0.0, "site_moments_μB": {"Zr": [0.23, -0.23], "Mn3": [3.16, -3.16], "Mn2": [3.09, -3.09], "Mn1": [3.12, -3.12], "Fe": [2.56, -2.56]}, "list_of_orders": [{"order": "parallel spins on Mn and Fe with Zr opposed", "energy_meV_per_magnetic_atom": 0}, {"order": "spins opposed in none of the Mn–Mn pairs at 2.60 Å, none of the Fe–Mn pairs at 2.61 Å and 2/3 of the Mn–Mn pairs at 2.63 Å", "energy_meV_per_magnetic_atom": 10.5}, {"order": "the ground state's order (spins opposed in 2/3 of the Mn–Mn pairs at 2.60 Å, 1/3 of the Fe–Mn pairs at 2.61 Å and 2/3 of the Mn–Mn pairs at 2.63 Å)", "energy_meV_per_magnetic_atom": 28}, {"order": "Fe opposed to Mn (spins opposed in none of the Mn–Mn pairs at 2.60 Å, all of the Fe–Mn pairs at 2.61 Å and none of the Mn–Mn pairs at 2.63 Å)", "energy_meV_per_magnetic_atom": 88}]}, "ground_state": {"method": "r²SCAN", "program": "dft", "energy_above_hull_meV_per_atom": 70}, "notes_on_the_results": {"notes": ["By their coarse meshes of k-points, the list's energies can be several meV off.", "The crystal's relaxation began in space group P6_3/mmc with 12 atoms in the primitive cell, and didn't keep that symmetry.", "Spins are opposed in all of the Mn1–Mn2 pairs at 2.49 Å and in all of the Mn1–Mn3 pairs at 2.49 Å. The spins form (001) layers 1.1 to 1.4 Å apart, two up and two down. In the usual hexagonal axes of the undistorted crystal, they are (110) layers.", "This is the lowest state found from 11 collinear starts. The list's distances and energies, per Mn or Fe atom, are from rougher runs with fewer k-points, on the structure relaxed from parallel spins. With the two compared states relaxed and with the full k-points, this state lies 36 meV per Mn or Fe atom below the state whose large Mn and Fe spins are parallel. The list leaves out further states, from +32 up.", "By our own fit to the orders' energies, the couplings compete. So a non-collinear order, which this search leaves out, may be lower.", "This order ends lower than in the list, after a relaxation that strains the crystal by up to 3.4% and shifts atoms by up to 0.14 Å."]}}